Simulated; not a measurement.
{"formula": "Pb0.745Sr0.255S", "space_group": "Fm-3m", "property": "random alloy", "of": {"alloy": "Pb1-xSrxS", "x": 0.255}, "method": {"name": "r²SCAN+rVV10 on a special quasirandom cell of 110 atoms, at 0 K and without the entropy of mixing; the gap is HSE06's without spin–orbit coupling, self-consistent on one k-point, plus what a dense mesh adds in the end members, and with degenerate band edges averaged", "program": "The DFT code, and icet 4.0 for the arrangement", "known_error": "In our tests on 56 compounds of Tl, Pb or Bi, HSE06 without spin–orbit coupling missed the measured gap by 0.5 eV on average, and was usually too wide; in 15 alloys, mostly of tetrahedral semiconductors, its bowing was 0.2 eV off on average."}, "notes": ["The distances are means over each shared site's 6 nearest atoms."], "values": {"band_gap_eV": 1.77, "band_gap_with_spin_orbit_eV": 1.32, "gap_type": "direct", "valence_top_at": "L", "conduction_bottom_at": "L", "bowing_at_this_x_eV": 3.89, "end_members_gaps_in_this_structure_eV": {"PbS": 0.8, "SrS": 3.44}, "mixing_energy_meV_per_atom": 2.7, "interaction_parameter_eV_per_shared_site": 0.029, "formation_energy_eV_per_atom": -1.131, "density_g_per_cm3": 6.53, "volume_Å3_per_atom": 26.54, "volume_above_vegards_law_percent": 0.3, "mean_nearest_neighbour_distances_Å": {"Pb–S": 2.98, "Sr–S": 2.98}}, "structure": {"cell": {"a": 5.966}, "sites": [[{"Pb": 0.745, "Sr": 0.255}, "4a", 0, 0, 0], ["S", "4b", 0.5, 0.5, 0.5]], "relaxed_in": "r²SCAN+rVV10", "starting_structure": "one between the relaxed PbS and SrS, both begun in the structure of PbS, which is a measured one from the Crystallography Open Database"}, "ground_state": {"method": "r²SCAN+rVV10", "program": "dft", "energy_above_hull_meV_per_atom": 8}, "notes_on_the_results": {"notes": ["The gap with spin–orbit coupling is HSE06's, less the 0.45 eV that the coupling takes from r²SCAN+rVV10's gap in this cell.", "The bowing is of the gap at L, which is 0.80 eV in PbS and 7.49 in SrS.", "Among measured and predicted phases the hull is of SrPbS2 (P4/mmm) and PbS (Fm-3m), and lies 5 meV per atom below the end members in this structure, from which the mixing energy is taken.", "The structure is the supercell's average, in PbS's symmetry, and the atoms lie up to 0.03 Å from its sites. A learned potential took the relaxation's first steps, and DFT finished it.", "The formation energy is relative to fcc Pb, fcc Sr (ferromagnetic in r²SCAN+rVV10, unlike the real metal; the moments lower that metal by about 8 meV per Sr atom) and orthorhombic S₈."]}, "run_times": {"this_property": ["r²SCAN+rVV10 single point, 7 runs (2 atoms): from 3 s (6×6×6 k-mesh) to 8 s (440 k-points) on 4 vCPUs, summing to 36 s.", "r²SCAN+rVV10 relaxation, 5 runs (2 atoms): from 5 s (7×7×7 k-mesh, 5 steps) to 6 s (6×6×6 k-mesh, 4 steps) on 4 vCPUs, summing to 26 s.", "r²SCAN+rVV10 relaxation (110 atoms, 2×2×2 k-mesh, 4 steps): 2.4 min on 16 vCPUs (AMD EPYC).", "r²SCAN+rVV10 single point with band energies, 6 runs (2 atoms): from 3 s (432 k-points, bands at 12 k-points) to 9 s (432 k-points, bands at 97 k-points) on 4 vCPUs, summing to 35 s.", "r²SCAN+rVV10 single point with band energies (110 atoms, 1 k-point, bands at 4 k-points): 33 s on 16 vCPUs (AMD EPYC).", "r²SCAN+rVV10+SOC single point with band energies, 4 runs (2 atoms): from 3 s (6×6×6 k-mesh, bands at 7 k-points) to 7 s (55 k-points, bands at 3 k-points) on 4 vCPUs, summing to 22 s.", "r²SCAN+rVV10+SOC single point with band energies (110 atoms, 1 k-point, bands at 1 k-point): 2.4 min on 16 vCPUs (AMD EPYC).", "The learned potential PET-MAD, first guess at the structure, which DFT may not use (2 atoms): 15 s on 4 vCPUs (AMD EPYC).", "The learned potential PET-MAD, relaxations of the shaken end members, with the choice of their supercell (110 atoms): 41 s on 4 vCPUs (AMD EPYC).", "HSE06 single point with band energies, 4 runs (2 atoms, bands at 3 k-points): from 6 s (6×6×6 k-mesh) to 9 s (7×7×7 k-mesh) on 16 vCPUs, summing to 30 s.", "icet and the learned potential PET-MAD, search for a special quasirandom structure, and its relaxation to start DFT from (110 atoms): 35 s on 4 vCPUs (AMD EPYC).", "HSE06 single point with unfolded bands (110 atoms, 1 k-point, bands at 1 k-point): 15 min on 32 vCPUs (AMD EPYC).", "Together these used 9.9 vCPU-hours.", "Of these, the runs added for a random alloy's supercell (methods run: r²SCAN+rVV10, a learned potential, HSE06, r²SCAN+rVV10+SOC) used 9.9 vCPU-hours.", "A calculation may also rest on runs that weren't added for it.", "Its runs, timed or not, include those on its pure end members."]}}